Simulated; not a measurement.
{"material": "amorphous Zn₇₃Ga₁₄In₇Sn₆ oxide", "family": "amorphous oxide semiconductors", "design": {"base": "Zn", "second": "Sn", "second_percent": 6, "third": "Ga", "third_percent": 14, "fourth": "In", "fourth_percent": 7}, "nominal_atomic_percent": {"Ga": 6.47, "In": 3.23, "O": 53.81, "Sn": 2.77, "Zn": 33.72}, "method": "One cell of this glass, which learned potentials quenched from the melt and DFT then relaxed. One cell's values scatter about the glass's. Springs kept the hot anions from pairing. So fast a quench leaves more disorder than a real glass has, and the composition may really crystallise or unmix. VASP then calculated the cells in r²SCAN+rVV10 at one k-point, without spin. A cell counts as relaxed if no force is over 0.15 eV/Å. A learned potential proposes how the ions follow a strain or a field, and directions in which it slides are pinned. That can leave one cell's modulus a fifth too high. The moduli are Voigt's averages, an upper bound. Neighbours are counted within 1.32 times the cation's usual distance to its three nearest anions, and their means are over the cations. The mean bond length averages each kind of bond's median. The formation energy is from the elements' crystals and molecules, whose runs had their own cutoff and k-meshes, with no correction. The electrons' responses are plain r²SCAN's. ε∞ is from our DFT code, by perturbation theory on a 3×3×3 mesh, with the cells as VASP had relaxed them. The ions' part of κ is VASP's, with Born charges from a finite field at one k-point. The spectrum is VASP's, of independent electrons on a 3×3×3 mesh, with the empty bands raised by HSE06's shift. Tauc's line is fitted where α is 30,000 to 200,000 per cm, and no gap is given where it ends well below the cells' lowest transitions. The index is at 633 nm, from our DFT code's ε∞, with that spectrum's dispersion.", "check_against_measurements": {"summary": "Against measurements on dense films and bulk glasses of oxides and oxynitrides, this method's mean error, and its root-mean-square error in a change, were: density 1% low and 5% (45 cases); Young's modulus 18% low and 21% (29 cases); index 1% high and 3% (34 cases); dielectric constant κ 3% low and 37% (76 cases); Tauc gap 13% low and 23% (31 cases, and 1 with no value). Over amorphous materials of all sorts, they were 1% high and 2% for 50 bond lengths, and 1% high and 13% for 53 coordination numbers. No formation energy or thermal conductivity was compared. Those cases had ε∞ from VASP's finite field at one k-point, so the index and κ with our DFT code's ε∞ haven't been compared with measurements.", "properties": {"density": {"bar": "met", "least_change_taken_as_resolved": "12%"}, "Young's modulus": {"bar": "missed, with an error in a change of 21% (23% among films), against a bar of 11% and 64% for predicting no change", "least_change_taken_as_resolved": "26%"}, "refractive index": {"bar": "missed, with an error in a change of 4.1% among films, against a bar of 3.5% and 19% for predicting no change", "least_change_taken_as_resolved": "7%"}, "dielectric constant κ": {"bar": "missed, with an error in a change of 37% (45% among films), against a bar of 15% and 90% for predicting no change", "least_change_taken_as_resolved": "57%"}, "mean bond length": {"bar": "missed, with an error in a change of 2.7% among films, against a bar of 2% and 22% for predicting no change", "least_change_taken_as_resolved": "4%"}, "mean coordination number": {"bar": "missed, with an error in a change of 13% (15% among films), against a bar of 10% and 69% for predicting no change", "least_change_taken_as_resolved": "17%"}}}, "atoms_in_the_cell": {"Ga": 7, "In": 3, "O": 55, "Sn": 3, "Zn": 34}, "density_g_per_cm3": 5.691, "youngs_modulus_gpa": 95.326, "mean_coordination": 4.34, "mean_bond_length_angstrom": 1.99, "formation_energy_ev_per_atom": -1.657, "static_dielectric_constant": 12.484, "refractive_index": 2.108, "bulk_modulus_gpa": 82.601, "shear_modulus_gpa": 36.449, "electronic_dielectric_constant": 4.177, "hse06_gap_between_levels_at_gamma_ev": 2.298, "failures": [], "structure_from_the_learned_potential": {"cubic_cell_side_angstrom": 10.804, "positions_angstrom": {"Ga": [[6.752, 7.114, 9.488], [0.149, 2.316, 8.85], [6.075, 9.89, 8.963], [9.402, 2.877, 4.964], [8.058, 8.799, 6.927], [5.502, 7.523, 1.442], [9.371, 10.388, 4.69]], "In": [[1.807, 5.137, 10.073], [0.716, 10.512, 10.571], [7.479, 4.064, 7.674]], "O": [[0.186, 1.348, 1.352], [8.626, 7.107, 5.892], [5.477, 2.278, 4.297], [9.03, 10.256, 2.884], [8.516, 4.263, 5.782], [1.592, 8.752, 9.299], [3.171, 8.687, 3.574], [2.859, 4.933, 8.28], [9.682, 1.125, 5.791], [9.903, 9.025, 0.179], [4.183, 8.644, 0.535], [7.654, 10.431, 8.127], [2.134, 0.915, 4.278], [1.455, 2.121, 7.581], [6.064, 5.208, 6.59], [8.655, 2.508, 3.349], [0.869, 3.251, 10.324], [6.407, 8.751, 2.443], [0.403, 3.155, 5.102], [0.069, 9.318, 4.774], [2.893, 4.552, 5.61], [9.992, 7.118, 2.953], [8.087, 5.918, 8.766], [4.312, 9.666, 8.439], [5.061, 10.311, 5.383], [2.493, 0.698, 10.034], [6.518, 6.363, 0.416], [6.197, 3.76, 9.439], [5.502, 0.638, 10.038], [7.38, 5.139, 3.302], [10.263, 0.603, 9.089], [2.008, 10.162, 6.683], [3.457, 1.032, 1.682], [0.017, 5.98, 9.326], [5.766, 7.25, 4.814], [0.196, 4.512, 2.585], [9.351, 3.191, 8.486], [6.572, 8.103, 7.773], [6.986, 8.856, 10.267], [4.839, 6.746, 9.112], [4.418, 6.305, 2.415], [3.497, 7.41, 6.256], [4.171, 1.814, 7.373], [6.938, 2.078, 7.192], [2.933, 3.423, 2.782], [8.914, 4.336, 0.766], [7.833, 9.711, 5.368], [5.933, 3.285, 1.544], [3.502, 4.12, 0.06], [9.63, 8.644, 7.962], [1.235, 9.65, 1.696], [1.908, 6.237, 3.885], [1.707, 6.812, 0.634], [0.537, 6.967, 6.573], [7.913, 0.676, 0.66]], "Sn": [[3.805, 6.942, 4.269], [7.268, 5.848, 5.129], [1.671, 4.21, 4.05]], "Zn": [[3.882, 1.755, 3.483], [2.141, 5.996, 6.784], [10.413, 7.403, 4.895], [1.989, 9.772, 4.663], [5.18, 6.86, 7.111], [3.909, 9.399, 6.531], [6.815, 3.178, 3.336], [1.016, 1.345, 5.85], [4.584, 4.833, 9.335], [0.763, 8.85, 7.432], [10.571, 3.233, 1.19], [3.017, 3.315, 7.081], [10.253, 8.927, 2.203], [9.077, 5.398, 2.445], [3.478, 8.183, 9.481], [6.201, 9.222, 4.314], [5.589, 1.292, 5.92], [6.972, 4.484, 0.414], [5.581, 2.03, 8.661], [8.65, 1.211, 7.589], [2.84, 0.538, 8.12], [0.255, 7.66, 10.242], [6.355, 1.705, 0.614], [9.143, 1.194, 2.028], [9.725, 6.627, 7.692], [4.005, 10.616, 0.273], [1.606, 0.64, 2.463], [4.305, 4.429, 1.829], [2.654, 8.357, 1.703], [8.89, 9.813, 9.529], [9.399, 4.748, 9.77], [0.845, 6.356, 2.24], [2.695, 2.348, 0.362], [7.518, 9.737, 1.3]]}}, "structure_relaxed_by_dft": {"cubic_cell_side_angstrom": 10.779, "positions_angstrom": {"Ga": [[6.74, 7.095, 9.472], [0.161, 2.319, 8.831], [6.045, 9.852, 8.934], [9.402, 2.884, 4.958], [8.029, 8.795, 6.911], [5.488, 7.491, 1.448], [9.328, 10.37, 4.668]], "In": [[1.816, 5.124, 10.051], [0.719, 10.478, 10.55], [7.47, 4.053, 7.649]], "O": [[0.181, 1.328, 1.333], [8.595, 7.112, 5.875], [5.465, 2.297, 4.308], [8.98, 10.229, 2.86], [8.508, 4.279, 5.765], [1.574, 8.731, 9.276], [3.181, 8.647, 3.579], [2.857, 4.92, 8.255], [9.673, 1.125, 5.772], [9.877, 9.008, 0.189], [4.176, 8.608, 0.527], [7.623, 10.416, 8.106], [2.13, 0.917, 4.266], [1.478, 2.133, 7.569], [6.044, 5.191, 6.584], [8.654, 2.518, 3.333], [0.884, 3.246, 10.308], [6.385, 8.737, 2.442], [0.429, 3.173, 5.132], [0.059, 9.295, 4.722], [2.949, 4.592, 5.559], [9.943, 7.089, 2.934], [8.073, 5.905, 8.738], [4.274, 9.644, 8.407], [5.008, 10.314, 5.344], [2.49, 0.689, 10.021], [6.526, 6.339, 0.431], [6.204, 3.738, 9.415], [5.479, 0.624, 10.011], [7.336, 5.135, 3.29], [10.248, 0.595, 9.055], [1.975, 10.16, 6.653], [3.472, 1.02, 1.687], [0.027, 5.956, 9.292], [5.731, 7.229, 4.81], [0.188, 4.49, 2.588], [9.328, 3.189, 8.465], [6.538, 8.091, 7.76], [6.973, 8.838, 10.256], [4.819, 6.731, 9.113], [4.391, 6.276, 2.422], [3.469, 7.408, 6.26], [4.173, 1.819, 7.35], [6.944, 2.077, 7.161], [2.92, 3.395, 2.766], [8.895, 4.305, 0.77], [7.779, 9.717, 5.353], [5.924, 3.255, 1.545], [3.512, 4.11, 0.057], [9.604, 8.637, 7.951], [1.244, 9.623, 1.698], [1.859, 6.235, 3.877], [1.704, 6.792, 0.627], [0.527, 6.955, 6.553], [7.924, 0.669, 0.601]], "Sn": [[3.77, 6.886, 4.286], [7.239, 5.85, 5.115], [1.675, 4.202, 4.036]], "Zn": [[3.889, 1.724, 3.491], [2.125, 5.988, 6.789], [10.391, 7.373, 4.868], [1.985, 9.74, 4.63], [5.149, 6.839, 7.106], [3.881, 9.379, 6.502], [6.802, 3.172, 3.338], [1.023, 1.311, 5.857], [4.591, 4.812, 9.311], [0.748, 8.848, 7.414], [10.559, 3.215, 1.191], [3.028, 3.323, 7.033], [10.236, 8.907, 2.211], [9.043, 5.36, 2.446], [3.447, 8.158, 9.454], [6.153, 9.211, 4.295], [5.6, 1.284, 5.916], [6.95, 4.46, 0.422], [5.585, 2.009, 8.638], [8.651, 1.203, 7.578], [2.847, 0.545, 8.105], [0.225, 7.631, 10.216], [6.352, 1.692, 0.591], [9.112, 1.194, 2.011], [9.693, 6.613, 7.664], [4.003, 10.574, 0.291], [1.61, 0.653, 2.449], [4.303, 4.405, 1.838], [2.656, 8.32, 1.715], [8.846, 9.816, 9.531], [9.376, 4.745, 9.759], [0.821, 6.334, 2.218], [2.731, 2.337, 0.349], [7.509, 9.714, 1.302]]}}, "run_times": ["r²SCAN response to a field in our DFT code, 4 runs (99 to 102 atoms): 26 to 36 s each on one H100."]}